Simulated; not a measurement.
{"formula": "ScPd3Au4", "space_group": "Immm", "property": "optical response and colour of a metal", "method": {"name": "r²SCAN", "program": "dft", "known_error": "In our tests on 21 metals, its reflectance near 633 nm missed the measured one by 4 percentage points in the median, but by 19 to 28 in copper, TiN and AuAl₂, and in an earlier test by 38 in VN."}, "notes": ["The spectrum is that of independent particles, without local fields or spin–orbit coupling. The free electrons' damping isn't calculated, but taken as 0.1 eV. The transitions between bands are smeared by 0.1 eV, and their lifetimes, which would smooth peaks and dips, are left out.", "A reflectance is a flat surface's at normal incidence, and the colour is that of its mirror reflection in daylight. They and ε are means over polarisations. The film is free-standing and has that mean ε, and the sunlight is AM1.5G. The sphere is far smaller than the wavelength, and a value for a range is a mean over photon energy. The dip is the lowest clear local minimum from 390 to 750 nm, and its place is only rough.", "r²SCAN puts the filled d bands of Au too high, so any transitions from them begin too low, in a true metal by some tenths of an eV.", "The lowest plasmon is taken as the first energy at which ε₁ rises through zero with an ε₂ under 2, or under 5 if that zero is sharp."], "structure": {"cell": {"a": 3.945, "b": 4.076, "c": 16.541}, "sites": [["Sc", "2a", 0, 0, 0], ["Pd", "2c", 0.5, 0.5, 0], ["Pd", "4j", 0.5, 0, 0.1209], ["Au", "4i", 0, 0, 0.2534], ["Au", "4j", 0.5, 0, 0.3784]], "relaxed_in": "r²SCAN", "starting_structure": "a guess, made by putting other elements into another crystal's structure, and relaxing or resizing it with learned potentials"}, "values": {"unscreened_plasma_energy_of_free_electrons_eV": 4.65, "least_unscreened_plasma_energy_over_polarisations_eV": 3.86, "polarisation_of_plasmon_and_onset": "along a", "lowest_plasmon_eV": null, "interband_onset_eV": null, "reflectance_percent": {"450 nm": 59, "550 nm": 58, "633 nm": 53, "650 nm": 53}, "permittivity_at_633_nm": {"ε1": 3.6, "ε2": 22}, "dip_in_reflectance": {"wavelength_nm": 720, "reflectance_percent": 53}, "interband_ε2": {"0.5 eV": 83, "0.75 eV": 35, "1 eV": 25, "1.25 eV": 23, "1.5 eV": 19, "2 eV": 23, "3 eV": 13, "5 eV": 6.3}, "colour_CIELAB": {"L*": 80, "a*": -3, "b*": -1, "C*": 4}, "sunlight_absorbed_by_an_opaque_piece_percent": 39, "daylight_through_a_10_nm_film_percent": 18, "width_of_hyperbolic_range_eV": 0.0, "absorption_of_a_small_sphere_in_water_um2_per_um3": {"400 to 700 nm": 14, "700 to 1350 nm": 6.1}, "mean_interband_ε2_from_800_to_2500_nm": 32}, "ground_state": {"method": "r²SCAN", "program": "dft", "energy_above_hull_meV_per_atom": 6, "magnetic_order": "none"}, "notes_on_the_results": {"notes": ["The free electrons' plasma energy is 4.65 eV (5.2 along a, 4.8 along b and 3.9 along c). The plasmon is given for light polarised along a, where the crystal conducts best. That polarisation's ε₁ first rises through zero at 1.54 eV, but with an ε₂ of 21 that is too damped to count as a plasmon. That polarisation has no plasmon up to 24 eV.", "Up to 8 eV, the mean ε₂ of the transitions between bands has a local peak of 25 at 2.2 eV. For light polarised along a, the ε₂ of the transitions between bands is already over 1 at 0.3 eV, the lowest energy that is looked at, so no onset is given.", "At 633 nm, depending on the polarisation, it reflects 57% along a, 49% along b and 54% along c, a contrast of 8 points.", "The absorption of a small sphere of it in water has no strong, clear peak between 0.5 and 5 eV, but rises to 81 μm² per μm³ by 5 eV. The sphere's plasmon needs ε₁ near −3.5 and a small ε₂.", "From 1.43 eV to 1.91 eV, ε₁ is negative for one polarisation and positive for another, and that is the widest of several such stretches. But to count as hyperbolic it has to be larger in size than ε₂ in both, and no such range is 0.05 eV wide. Within that stretch it comes nearest at 1.60 eV, where ε is 1.5 + 21i along a, −5.7 + 19i along b and 5.5 + 18i along c."]}, "run_times": {"this_property": ["r²SCAN single point with independent-particle optics (8 atoms, 512 k-points, 133 bands, k·p interpolation between the k-points): 2.2 min on 4 vCPUs (AMD EPYC)."]}}